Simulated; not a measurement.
{"formula": "SrCaF4", "space_group": "R-3m", "property": "point defect", "of": {"defect": "O on F's site", "site": ["F", "6c", 0, 0, 0.3794]}, "method": {"name": "r²SCAN supercell at one k-point, searched from several starting structures in PBEsol, relaxed in VASP, given its energies by single points in our DFT code, corrected for its size, and set against HSE06's band edges", "program": "VASP 6.6.1 for the supercells' structures, with our DFT code for their energies, our DFT code for the band edges and the permittivity, and pydefect 0.10.1 for the correction", "known_error": "Twenty-four acceptors' levels were 0.26 eV from measured ones on average, and mostly too deep; formation energies were 0.5 eV off for Schottky and Frenkel pairs, nearly all in halides, and a like calculation of neutral oxygen vacancies was 0.8 eV off. All those tests but the oxygen vacancies' had VASP's energies for the supercells, and not our DFT code's. The cells weren't relaxed again in our DFT code, which would usually change the energies only slightly. A capture's relaxation and emission peak are more sensitive to that."}, "notes": ["The remaining notes are on the crystal's structure and ground state.", "The gap of a halide in r²SCAN is typically 25 to 35% too narrow, by our tests."], "caution": "Some of these results are doubtful; see the notes after them.", "structure": {"cell": {"a": 3.979, "c": 19.408}, "sites": [["Sr", "3a", 0, 0, 0], ["Ca", "3b", 0, 0, 0.5], ["F", "6c", 0, 0, 0.1292], ["F", "6c", 0, 0, 0.3794]], "relaxed_in": "r²SCAN", "starting_structure": "a calculated one from the Alexandria database"}, "values": {"host_band_gap_eV": 9.04, "stable_charges": [2, 1, 0, -1], "transition_levels": [{"charges": "+2/+1", "above_valence_band_eV": 0.81, "below_conduction_band_eV": 8.22}, {"charges": "+1/0", "above_valence_band_eV": 2.13, "below_conduction_band_eV": 6.9}, {"charges": "0/-1", "above_valence_band_eV": 4.02, "below_conduction_band_eV": 5.02}], "formation_energy_with_fermi_level_at_valence_band_top_eV": {"+3": null, "+2": -1.18, "+1": null, "0": 1.77, "-1": 5.79}, "formation_energy_with_fermi_level_in_mid_gap_eV": 1.27, "growth_for_these_energies": {"favours_the_defect": "most", "chemical_potentials_from_elements_at_0_K_eV": {"O": -1.1, "F": -3.7}, "in_equilibrium_with": ["the phases into which the crystal would decompose, in its place", "O₂ gas at 1000 K and 1 bar", "solid CaF₂ from the Materials Project", "solid CaO from the Materials Project"]}, "unpaired_electrons": {"+2": 1, "+1": null, "0": 1, "-1": 0}, "capture_of_a_carrier": {"charge_before": 0, "captures": "electron", "zero_phonon_line_eV": 5.02, "relaxation_energy_eV": null, "mean_phonon_energy_meV": null, "huang_rhys_factor": null, "classical_barrier_to_nonradiative_capture_eV": null, "emission_peak_if_radiative_eV": null, "emission_width_at_300_K_eV": null}}, "ground_state": {"method": "r²SCAN", "program": "our DFT code", "energy_above_hull_meV_per_atom": 15, "magnetic_order": "none"}, "notes_on_the_results": {"notes": ["Charges from +3 to −1 were calculated, in a supercell of 66 atoms whose images lie 10.5 Å apart. There, at one mean-value k-point, away from Γ, VASP relaxed 17 defect structures with PBEsol, and then, with r²SCAN, the best at each charge that the defect held. A relaxation stops, often at its first step in the second functional, once it is predicted to gain under 4 meV more in the first or 8 meV in the second, and that gain is counted. One that runs out of steps may have up to 50 meV left. The size correction (after Kumagai and Oba) uses a static permittivity of 6.8 to 7.6 by axis. Of two sites it is on the one that is lowest at a charge of −1, by 0.15 eV in PBEsol. Its other charges were started only there, and on another site its levels may differ.", "Aligned by the mean electrostatic potential, HSE06's valence-band top lies 1.04 eV below r²SCAN's, and its conduction-band bottom 0.37 eV above r²SCAN's, whose gap is 7.62 eV with the supercell's settings. Unless it is said below, a deep level stays put while those edges move, so its depth changes by that edge's shift.", "The formation energies and levels are from single points in our DFT code with r²SCAN, at the same k-point, on the structures that VASP relaxed: the perfect cell's and the defect's at charges of +3, +2, +1, 0 and −1. The elements' energies are our DFT code's too, as the chemical potentials are. The structures, the spins, the orbitals that decide which states count and the relaxation that follows a capture are VASP's. So are r²SCAN's own gap and band edges above, and the energy by which the perfect crystal traps a carrier, which therefore compares only roughly with the energies here.", "At a charge of −1, it has 1 Ca at 2.21 Å, 3 Sr at 2.36 Å and 3 F at 2.90 to 2.93 Å, where F had 1 Ca at 2.34 Å, 3 Sr at 2.47 Å and 3 F at 2.81 Å. At a charge of 0, with one unpaired electron and 91% of the atoms' spin on one O, it has 1 Ca at 2.36 Å, 3 Sr at 2.50 to 2.52 Å and 3 F at 2.63 to 2.85 Å, where F had 1 Ca at 2.34 Å, 3 Sr at 2.47 Å and 3 F at 2.81 Å. At a charge of +1, it has 3 F at 1.49 to 2.88 Å, 1 Ca at 2.47 Å and 3 Sr at 2.57 to 2.64 Å, where F had 1 Ca at 2.34 Å, 3 Sr at 2.47 Å and 3 F at 2.81 Å, and one F atom has moved 1.1 Å towards the defect's site. At a charge of +2, with one unpaired electron and 88% of the atoms' spin on one O and one F, it has 3 F at 1.42 to 2.85 Å and 1 Ca at 2.47 Å, where F had 1 Ca at 2.34 Å, 3 Sr at 2.47 Å and 3 F at 2.81 Å (of which 3 Sr are now 2.70 to 2.87 Å away), and lies 0.4 Å off the site, and one F atom has moved 1.2 Å towards the defect's site.", "At a charge of +3 it or the atoms near it can rearrange, but the best such structure that was found didn't come out stable: it has 3 F at 1.41 to 2.76 Å, 1 Ca at 2.49 Å and 1 Sr at 2.62 Å, where F had 1 Ca at 2.34 Å, 3 Sr at 2.47 Å and 3 F at 2.81 Å (of which 2 Sr are now 2.88 to 3.21 Å away), and lies 0.5 Å off the site, and 2 F atoms have moved 1.4 to 1.5 Å towards the defect's site.", "These energies put the crystal 15 meV per atom above its competing phases of other formulas, which is within the functional's error, so it is taken as level with them, which narrows the chemical potentials' range or fixes them.", "At a charge of 0 the defect can capture an electron from the conduction-band bottom, which frees 5.02 eV. The energy that the atoms then give to phonons is too sensitive to the small forces that were left on the initial structure, so it isn't given, and nor is what follows from it. Any error in HSE06's gap passes into these energies.", "F₂ and O₂ are taken as no richer than at 1000 K and 1 bar, and all else is at 0 K. With the Fermi level near enough to the valence-band top, or less than 3.24 eV below the conduction-band bottom, its energy is below zero, so it would form until it had pushed the Fermi level back.", "The size correction reaches 2.3 eV, so the energy at a charge of +3 is less sure. The level (+2/+1) lies inside r²SCAN's own valence band, and would leave the gap if it moved with that edge to HSE06's. By this method, the last hole at a charge of +2 and +1 is bound hardly more deeply, if at all, than one that traps itself in the perfect crystal, which gains 2.08 eV with its self-interaction avoided. So it may belong or pass to the host, and those charges may not be stable. Only the nearest neighbours are listed, so longer bonds may be left out. HSE06 often makes so wide a gap too narrow, by a few tenths of an eV or, in the widest, by over 2 eV, so levels may lie further from one edge or both than is given, and one just inside the true gap may be missed. The edges' error also passes into the formation energies of charged states, and of those with a shallow or localised carrier.", "Another form of this crystal is 1 meV per atom lower, so this one may be unstable to a distortion that this supercell can't hold.", "With two or more holes, this defect may have a lower structure than the search found, since the atoms around it can then bond or move in more ways than were tried. So the values that this is likeliest to change aren't given, and the others are for the structures that were found."]}, "run_times": {"this_property": ["Our DFT code, r²SCAN single point (6 atoms, 108 k-points): 5 s on 4 vCPUs (Intel Xeon).", "Our DFT code, HSE06 single point with band energies (6 atoms, 64 k-points, bands at 1 k-point): 9 s on 16 vCPUs (AMD EPYC).", "Our DFT code, r²SCAN single point with band energies (6 atoms, 256 k-points, bands at 4 k-points): 8 s on 4 vCPUs (Intel Xeon).", "Our DFT code, r²SCAN DFPT Γ-point phonons, permittivity and Born charges with their ground state (6 atoms, 108 k-points, further k-points of its own for the field's response): 30 s on 4 vCPUs (Intel Xeon).", "pydefect, finite-size charge corrections, 20 runs: 2 to 3 s each on 4 vCPUs, summing to 52 s.", "Our DFT code, r²SCAN single point, 6 runs (66 atoms, 1 k-point): from 10 s to 79 s (spin-polarised) on 4 vCPUs (Intel Xeon), summing to 3.7 min.", "Its runs, timed or not, include those on the perfect crystal, and any on an element, but not those behind its hull of competing phases."]}}